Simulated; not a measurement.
{"material": "amorphous Ti₈₄Si₉Nb₇ oxide", "nominal_atomic_percent": {"Nb": 2.31, "O": 67.05, "Si": 2.97, "Ti": 27.68}, "how_its_cells_were_made": "The learned potential PET-MAD-S 1.6 cooled 6 melts of about 99 atoms (starting temperature 2800 to 3300 K) at 61 to 72 K/ps, with its pressure corrected to DFT's, to 45% of their starting temperature, and then to 300 K in a few ps. VASP, in r²SCAN+rVV10 without spin, then relaxed each glass's atoms and volume at 0 K. Springs kept the hot anions from pairing. So fast a quench leaves more disorder than a real glass has, and the composition may really crystallise or unmix.", "cell": "Number 6 of 6. One cell's values scatter about the glass's.", "atoms_in_the_cell": {"Nb": 2, "O": 67, "Si": 3, "Ti": 28}, "structure": {"method": "A learned potential's quench, last relaxed in r²SCAN+rVV10 by our DFT code.", "cubic_cell_side_angstrom": 10.446, "positions_angstrom": {"Nb": [[4.94, 1.78, 6.78], [3.03, 4.49, 6.11]], "O": [[6.11, 0.56, 0.31], [1.38, 3.82, 0.9], [0.27, 6.21, 4.96], [5.52, 1.02, 2.63], [2.78, 7.52, 0.16], [4.47, 9.21, 1.61], [3.67, 8.65, 7.83], [0.34, 9.43, 0.48], [7.27, 2.86, 3.99], [5.75, 1.2, 5.05], [7.25, 2.29, 6.86], [10.36, 1.66, 0.24], [4.23, 2.35, 0.42], [3.41, 10.29, 10.11], [1.46, 0.18, 5.1], [3.62, 5.11, 1.54], [3.84, 8.9, 5.26], [7.02, 5.07, 6.02], [9.64, 9.81, 6.64], [1.3, 8.24, 6.37], [8.28, 7.0, 9.78], [5.87, 6.77, 8.17], [9.64, 7.27, 2.01], [10.07, 3.99, 9.34], [8.51, 10.15, 8.9], [7.78, 6.54, 4.17], [4.8, 7.1, 3.33], [9.23, 4.38, 4.02], [1.84, 5.73, 7.0], [3.45, 0.77, 6.8], [7.69, 2.24, 9.51], [8.24, 1.09, 2.2], [5.51, 4.31, 9.78], [4.49, 3.16, 5.34], [8.34, 9.41, 0.98], [6.07, 10.25, 7.18], [0.88, 10.2, 8.53], [1.58, 3.22, 6.02], [5.68, 4.74, 3.55], [2.1, 0.96, 1.45], [3.57, 2.64, 2.89], [6.35, 7.91, 5.72], [6.72, 8.84, 2.96], [9.72, 6.58, 7.2], [2.71, 4.99, 9.46], [0.14, 0.19, 2.99], [2.16, 2.14, 9.24], [9.45, 4.03, 6.51], [8.01, 10.25, 4.72], [2.66, 4.83, 4.27], [3.38, 0.1, 3.33], [5.4, 1.72, 8.67], [4.37, 5.92, 5.98], [7.86, 4.84, 8.67], [1.3, 5.84, 2.26], [3.93, 3.44, 7.59], [9.58, 1.66, 5.07], [1.05, 2.79, 3.45], [1.98, 8.19, 3.27], [9.78, 1.74, 7.85], [9.18, 3.76, 1.37], [6.47, 3.13, 1.7], [0.31, 6.55, 10.08], [5.35, 6.96, 0.38], [9.64, 8.45, 4.27], [7.09, 5.57, 1.51], [5.83, 9.01, 9.24]], "Si": [[9.82, 0.13, 8.03], [0.74, 6.75, 6.44], [10.38, 3.31, 0.36]], "Ti": [[9.43, 5.8, 8.92], [6.91, 10.38, 1.92], [3.49, 3.38, 9.41], [1.78, 1.03, 3.38], [5.42, 8.45, 7.38], [5.35, 2.64, 3.69], [6.1, 2.67, 10.44], [7.82, 4.2, 2.48], [5.87, 6.06, 5.01], [9.54, 8.04, 0.44], [0.03, 3.21, 5.08], [0.51, 7.1, 3.29], [8.54, 3.03, 8.07], [7.61, 1.56, 5.19], [9.7, 0.3, 1.38], [8.71, 5.44, 5.46], [5.22, 5.89, 2.02], [1.98, 5.92, 0.38], [4.26, 8.54, 10.34], [1.71, 0.57, 9.98], [7.64, 8.42, 4.38], [3.99, 0.74, 1.46], [10.05, 10.11, 4.92], [2.66, 9.49, 6.46], [6.69, 0.22, 8.92], [3.7, 8.67, 3.42], [6.5, 5.97, 9.59], [2.37, 4.06, 2.65]]}}, "density": {"method": "The volume that VASP's r²SCAN+rVV10 gave after the learned potential's quench.", "known_error": "It was 4% from the measured density (root mean square) in 45 oxide glasses and dense films.", "g_per_cm3": 3.91}, "thermal_conductivity": {"method": "Calculated by the harmonic theory of Allen and Feldman, in r²SCAN+rVV10 without spin, by our plane-wave PAW DFT code. That relaxed the cell's atoms again at its volume, to 0.003 eV/Å, and found its force constants by perturbation theory, at 500 eV and Γ. They were interpolated to 4×4×4 wavevectors, with the long-ranged forces of the Born charges. A mode's diffusivity sums its couplings to the others by the heat flux, and we gave that sum's delta function a Gaussian's standard deviation of 1.3 meV, which is four spacings of the lower half of the modes. The modes have Bose–Einstein statistics, and the structure is frozen at every temperature. Anharmonicity, the long free paths of sound waves, any electrons' heat and a film's interfaces are left out.", "known_error": "It usually reads low, and it failed its check on films. For about 55 bulk oxide glasses at room temperature, it gave a median 0.8 of the measured value, and 0.65 to 1.1 for eight in ten. About a quarter of those were measured as diffusivities, which we multiplied by our own heat capacities. For 19 oxide and nitride films the median was 0.8 too, but that range was 0.5 to 1.6, and it predicted the changes between one laboratory's films no better than assuming none. In–Zn and In–Ga–Zn oxides read 0.45 to 0.75, and no oxide of Hf or Zr could be checked. Other temperatures are nearly unchecked, and the cold values can be much lower still, as Si₃N₄'s was at 100 K.", "cautions": ["Some of these results are doubtful; see the notes after them."], "at_300_k_w_per_m_k": 1.15, "along_x_y_and_z_at_300_k_w_per_m_k": [1.14, 1.15, 1.15], "by_temperature_w_per_m_k": {"100 K": 0.503, "150 K": 0.745, "200 K": 0.924, "250 K": 1.05, "300 K": 1.15, "400 K": 1.26, "500 K": 1.33, "600 K": 1.37}, "notes_on_the_results": {"cautions": ["In this cell, some interpolated modes away from Γ are imaginary, and are left out."]}}, "dielectric_response": {"method": "Perturbation theory in r²SCAN+rVV10 by our DFT code, on a shifted 2×2×2 mesh, with the ions' part from the harmonic modes at Γ. One soft mode can dominate that part in a cell.", "known_error": "These weren't themselves checked against measurements. In 356 oxide cells both constants were a median 2% above those of a method in VASP, whose static constant erred by about 25% against measured oxides. That one was 1.6 to 1.8 times too high for five of nine films with much La or Zr, and only 0.4 to 0.6 of the four highest measured constants, those of Nb₂O₅, SrTa₂O₆, LaLuO₃ and a bismuth borate.", "electronic_dielectric_constant": 5.27, "static_dielectric_constant": 28.4, "mean_born_charges_e": {"Nb": 6.54, "O": -2.58, "Si": 4.24, "Ti": 5.26}}, "run_times": ["r²SCAN+rVV10 relaxation, perturbation theory with a field and Allen–Feldman sums in our DFT code (100 atoms): 543 s on 16 vCPUs (AMD EPYC)."]}